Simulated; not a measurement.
{"material": "amorphous Sb₇Te₇₉S₁₄", "nominal_atomic_percent": {"S": 14.0, "Sb": 7.0, "Te": 79.0}, "how_its_cells_were_made": "A learned potential (a NEP) cooled 6 melts of about 100 atoms (starting temperature 1200 K) at 0.7 to 2.1 K/ps, under 0.3 GPa, and another, PET-MAD, annealed them. VASP, in r²SCAN+rVV10 without spin, then relaxed each glass's atoms and volume at 0 K. The melts were cooled under a load, which was chosen to bring six trial glasses near their measured densities. So fast a quench leaves more disorder than a real glass has, and the composition may really crystallise or unmix.", "cell": "Number 2 of 6. One cell's values scatter about the glass's.", "atoms_in_the_cell": {"S": 14, "Sb": 8, "Te": 80}, "structure": {"method": "A learned potential's quench, last relaxed in r²SCAN+rVV10 by our DFT code.", "cubic_cell_side_angstrom": 15.274, "positions_angstrom": {"S": [[13.25, 0.01, 0.66], [11.51, 0.19, 3.99], [14.21, 9.14, 10.9], [12.29, 12.35, 14.42], [13.12, 2.0, 6.16], [13.6, 9.16, 14.65], [0.58, 0.57, 8.1], [0.26, 13.85, 13.28], [11.67, 6.57, 12.61], [15.18, 6.36, 13.35], [14.91, 14.16, 4.7], [8.07, 8.38, 8.45], [1.3, 2.02, 5.03], [1.8, 12.62, 8.01]], "Sb": [[0.03, 2.72, 7.06], [13.14, 6.73, 14.69], [0.19, 8.78, 13.06], [11.85, 8.39, 10.96], [1.66, 14.98, 6.0], [13.9, 1.06, 4.05], [12.73, 14.65, 13.59], [11.12, 14.65, 1.72]], "Te": [[13.92, 3.79, 10.17], [6.55, 5.26, 5.0], [9.93, 0.31, 13.59], [11.64, 4.09, 2.83], [4.73, 2.36, 3.06], [5.62, 2.6, 0.2], [0.75, 12.95, 1.84], [9.47, 4.67, 14.92], [3.43, 0.41, 14.41], [8.36, 5.34, 7.64], [0.19, 1.65, 11.23], [14.36, 3.88, 2.37], [9.58, 5.18, 10.25], [12.94, 3.39, 14.19], [10.49, 13.29, 6.12], [3.47, 11.19, 3.01], [10.23, 9.23, 7.77], [10.53, 0.79, 9.17], [7.2, 2.84, 12.89], [2.63, 9.51, 0.86], [12.24, 6.37, 8.82], [15.17, 6.57, 1.96], [7.28, 4.7, 1.34], [2.19, 9.72, 9.44], [13.95, 10.89, 7.26], [0.37, 2.61, 13.78], [10.62, 10.82, 4.17], [6.61, 8.04, 15.17], [4.28, 7.95, 12.76], [8.75, 7.5, 4.54], [0.82, 11.02, 5.46], [7.73, 0.73, 8.46], [1.61, 0.43, 1.37], [7.76, 13.14, 2.81], [5.28, 4.53, 8.92], [7.22, 10.78, 15.21], [7.02, 9.71, 5.11], [14.83, 7.53, 8.16], [4.98, 12.16, 5.69], [1.4, 11.84, 14.63], [9.55, 1.6, 0.81], [5.24, 1.2, 11.73], [2.23, 5.49, 0.8], [5.79, 5.35, 12.2], [11.85, 2.64, 11.75], [6.9, 14.49, 10.72], [8.42, 3.45, 3.99], [11.71, 5.36, 5.29], [3.32, 13.74, 11.3], [6.29, 14.48, 4.91], [3.24, 4.24, 12.45], [0.63, 13.04, 11.04], [3.93, 6.71, 6.98], [11.06, 11.17, 12.72], [2.52, 7.66, 4.55], [3.12, 5.01, 3.39], [10.34, 8.47, 2.47], [9.51, 2.98, 6.7], [4.65, 10.61, 11.81], [12.61, 11.77, 2.6], [3.78, 15.05, 3.14], [5.09, 8.87, 3.23], [4.63, 13.22, 14.95], [7.16, 14.19, 0.34], [12.36, 12.08, 10.27], [9.04, 7.39, 13.93], [8.91, 11.73, 7.73], [2.77, 3.42, 9.77], [15.22, 6.44, 5.63], [4.5, 9.19, 7.97], [4.63, 0.53, 7.47], [10.27, 13.88, 10.89], [14.89, 10.2, 3.01], [4.76, 3.34, 6.31], [7.31, 10.98, 12.44], [12.93, 13.51, 7.52], [4.05, 13.17, 8.6], [2.26, 7.34, 10.81], [12.94, 7.62, 4.21], [8.34, 7.69, 10.89]]}}, "density": {"method": "The volume that VASP's r²SCAN+rVV10 gave after the learned potential's quench.", "known_error": "It was about 4% under the measured density in 32 chalcogenide glasses and films.", "g_per_cm3": 5.42}, "thermal_conductivity": {"method": "Calculated by the harmonic theory of Allen and Feldman, in r²SCAN+rVV10 without spin, by our plane-wave PAW DFT code. That relaxed the cell's atoms again at its volume, to 0.003 eV/Å, and found its force constants by perturbation theory, at 300 eV and Γ. They were interpolated to 4×4×4 wavevectors, with the long-ranged forces of the Born charges. A mode's diffusivity sums its couplings to the others by the heat flux, and we gave that sum's delta function a Gaussian's standard deviation of 0.27 meV, which is four spacings of the lower half of the modes. The modes have Bose–Einstein statistics, and the structure is frozen at every temperature. Anharmonicity, the long free paths of sound waves, any electrons' heat and a film's interfaces are left out.", "known_error": "It usually reads low, and it failed its check on changes. For about 35 chalcogenide glasses and films at room temperature, it gave a median of about 0.75 of the measured value, and 0.6 to 1.15 for eight in ten. Most bulk selenides read about 0.7, as did Ge₂Sb₂Te₅, the best-measured film, while one laboratory's films and two Te-rich glasses mostly read high. It followed the changes among bulk Ge–Ga–Se glasses, but among like tellurides it did worse than assuming none. Other temperatures are unchecked, and many such glasses soften or crystallise below 600 K.", "at_300_k_w_per_m_k": 0.138, "along_x_y_and_z_at_300_k_w_per_m_k": [0.132, 0.136, 0.148], "by_temperature_w_per_m_k": {"100 K": 0.13, "150 K": 0.135, "200 K": 0.137, "250 K": 0.138, "300 K": 0.138, "400 K": 0.139, "500 K": 0.139, "600 K": 0.139}}, "dielectric_response": {"method": "Perturbation theory in r²SCAN+rVV10 by our DFT code, on one shifted k-point, with the ions' part from the harmonic modes at Γ. One soft mode can dominate that part in a cell.", "known_error": "These weren't checked against measurements, and defect levels in a quenched cell's gap can inflate them. In 99 chalcogenide cells the electronic constant was a median 6% above that of a method in VASP, and the static one 9%. In this cell, the program warned that the k-points may be too few for this response.", "electronic_dielectric_constant": 19.2, "static_dielectric_constant": 50.1, "mean_born_charges_e": {"S": -2.53, "Sb": 3.71, "Te": 0.07}}, "notes_on_the_results": {"remarks": ["2 of the 6 melts showed Bragg peaks at first, and ended amorphous only when cooled again, faster."]}, "run_times": ["r²SCAN+rVV10 relaxation, perturbation theory with a field and Allen–Feldman sums in our DFT code (102 atoms): 3,282 s on 16 vCPUs (AMD EPYC)."]}